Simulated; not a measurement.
{"formula": "C7H12N2O3", "space_group": "P-1", "property": "band gap", "method": {"name": "HSE06, without phonons or spin–orbit coupling, but for the values that name the coupling", "program": "dft", "known_error": "In our tests on crystals of molecules or rare-gas atoms, HSE06's gap was 2 to 4.6 eV narrower than our G₀W₀'s and 3.8 narrower than one measured band gap, though 0.3 above one edge of absorption."}, "notes": ["Coordinates of k are in the reciprocal axes of the conventional cell."], "structure": {"cell": {"a": 7.291, "b": 7.511, "c": 7.874, "alpha": 89.56, "beta": 100.15, "gamma": 110.52}, "sites": [["C", "2i", 0.0779, 0.2235, 0.3628], ["C", "2i", 0.0831, 0.8016, 0.177], ["C", "2i", 0.2771, 0.696, 0.932], ["C", "2i", 0.2972, 0.8159, 0.2323], ["C", "2i", 0.3467, 0.5826, 0.6647], ["C", "2i", 0.4079, 0.2692, 0.0617], ["C", "2i", 0.4218, 0.2006, 0.9066], ["H", "2i", -0.0107, 0.6596, 0.1213], ["H", "2i", 0.0287, 0.8287, 0.2908], ["H", "2i", 0.0694, 0.9057, 0.0826], ["H", "2i", 0.1643, 0.0501, 0.5129], ["H", "2i", 0.1198, 0.6658, 0.881], ["H", "2i", 0.208, 0.5998, 0.6052], ["H", "2i", 0.2852, 0.2829, 0.1136], ["H", "2i", 0.3095, 0.1306, 0.7956], ["H", "2i", 0.3071, 0.7117, 0.3273], ["H", "2i", 0.3283, 0.4325, 0.6674], ["H", "2i", 0.3917, 0.9581, 0.2878], ["H", "2i", 0.4655, 0.655, 0.5947], ["O", "2i", 0.1003, 0.873, 0.6235], ["O", "2i", 0.1307, 0.3657, 0.2748], ["O", "2i", 0.225, 0.1685, 0.45], ["N", "2i", 0.3807, 0.775, 0.0869], ["N", "2i", 0.4031, 0.6685, 0.8403]], "relaxed_in": "r²SCAN+rVV10", "starting_structure": "a measured one from the Crystallography Open Database"}, "values": {"band_gap_eV": 5.66, "gap_type": "direct", "valence_top_at": "zone-boundary point k = (0, 0.5, −0.5)", "conduction_bottom_at": "zone-boundary point k = (0, 0.5, −0.5)", "least_direct_gap_eV": 5.66, "band_gap_with_spin_orbit_eV": 5.66}, "ground_state": {"method": "r²SCAN+rVV10", "program": "dft", "energy_above_hull_meV_per_atom": 149, "band_gap_eV": 4.31, "magnetic_order": "none"}, "notes_on_the_results": {"notes": ["Spin–orbit coupling doesn't change the gap in r²SCAN on this structure, and so is taken not to change HSE06's.", "The remaining notes are on the crystal's structure and ground state.", "Its volume ends 7% smaller than in the measured structure from which it began. The calculation leaves out thermal and zero-point expansion."]}, "run_times": {"this_property": ["HSE06 single point with band energies (48 atoms, 18 k-points, bands at 6 k-points): 25 s on 16 vCPUs (AMD EPYC).", "r²SCAN single point, 2 runs (48 atoms): 5 s (36 k-points) and 16 s (120 k-points) on 16 vCPUs (AMD EPYC).", "r²SCAN single point with band energies, 2 runs (48 atoms, 36 k-points): 8 s (bands at 7 k-points) and 22 s (bands at 106 k-points) on 16 vCPUs (AMD EPYC).", "r²SCAN+SOC single point with band energies (48 atoms, 36 k-points, with a search for the band edges over many further k-points): 29 s on 16 vCPUs (AMD EPYC).", "Together these used 28 vCPU-minutes.", "Of these, the runs added for a study of the band edges with spin–orbit coupling (methods run: r²SCAN, r²SCAN+SOC) used 21 vCPU-minutes.", "A calculation may also rest on runs that weren't added for it."]}}